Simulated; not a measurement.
{"formula": "Zr3AuIn2", "space_group": "P4/mmm", "property": "Mössbauer parameters", "of": {"nucleus": "197Au"}, "method": {"name": "r²SCAN", "program": "dft", "known_error": "Those of linear gold(I) were 11 to 38% too small, and those of square-planar gold(III) up to 1.9 mm/s off, most of all where the measured one is near zero."}, "notes": ["Spin–orbit coupling is left out, which can move the gradients at and beside Au and In. In our tests it moved some heavy elements' by next to nothing, and Bi's in Bi₂Se₃ by over half.", "The line was fitted to shifts from −1.47 to +2.45 mm/s, so one outside that range may be further off."], "structure": {"cell": {"a": 3.137, "c": 12.85}, "sites": [["Zr", "1a", 0, 0, 0], ["Zr", "2g", 0, 0, 0.3459], ["Au", "1d", 0.5, 0.5, 0.5], ["In", "2h", 0.5, 0.5, 0.173]], "relaxed_in": "r²SCAN", "starting_structure": "a calculated one from the Alexandria database"}, "values": {"sites": {"Au": {"isomer_shift_mm_per_s": null, "quadrupole_splitting_mm_per_s": -1.92, "Vzz_1e21_V_per_m2": -18.1, "asymmetry": 0, "Vzz_axis": "along c"}}}, "ground_state": {"method": "r²SCAN", "program": "dft", "energy_above_hull_meV_per_atom": 13, "magnetic_order": "none"}, "notes_on_the_results": {"notes": ["The parameters are for atoms at rest. Velocities are for the γ ray of 77.3 keV. The splitting has the sign of eQVzz, for the ground level's tabulated quadrupole moment Q of +547 mb (Stone, IAEA, INDC(NDS)-0833, 2021).", "At Au the isomer shift comes out as +5.06 mm/s.", "By Löwdin's projections in the DFT code, Au's d orbitals hold 9.53 electrons, and dxy + dx²−y² − (dxz + dyz)/2 − dz² is +0.05, with z along the axis of Vzz. These counts move charge from anions to cations, so they compare only between sites with like neighbours, and to about 0.03 electron. A positive imbalance makes Vzz more positive, but uneven p orbitals, which aren't counted, often outweigh it.", "The isomer shift is against a source in Pt, from the density at the nucleus by a straight line that is fitted to the measured shifts of 12 sites. It misses those by nearly a fifth of their range, so the shift isn't given as a value."]}, "run_times": {"this_property": ["r²SCAN single point with electric field gradients (6 atoms, 3,136 k-points): 84 s on 4 vCPUs (Intel Xeon).", "r²SCAN single point with electric field gradients on a coarser k-mesh as a check (6 atoms, 1,452 k-points): 22 s on 4 vCPUs (Intel Xeon).", "r²SCAN single point (6 atoms, 676 k-points): 17 s on 4 vCPUs (AMD EPYC).", "Together these used 8.2 vCPU-minutes."]}}